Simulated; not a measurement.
{"formula": "LaNiN3", "space_group": "C2/m", "property": "band gap under pressure", "method": {"name": "r²SCAN, from cells of slightly less and more volume with the shape and atoms relaxed, at 0 K", "program": "dft", "known_error": "In our tests of r²SCAN on nine mostly stiff crystals without moments, the gap's dE/d ln V was on average 1.0 eV from the measured one and its dE/dP 7 meV per GPa, though a soft crystal's error per GPa can be many times that."}, "caution": "Some of these results are doubtful; see the notes after them.", "structure": {"cell": {"a": 10.706, "b": 3.96, "c": 7.822, "beta": 105.59}, "sites": [["La", "4i", 0.1584, 0, 0.3139], ["Ni", "4i", 0.4392, 0, 0.3266], ["N", "4i", 0.3515, 0, 0.952], ["N", "4i", 0.3702, 0, 0.5256], ["N", "4i", 0.3879, 0, 0.105]], "relaxed_in": "r²SCAN", "starting_structure": "a calculated one, made by putting other elements into a structure from the Materials Project or the Crystallography Open Database and relaxing it with the learned potential PET-OMat"}, "values": {"gap_slope_with_pressure_meV_per_GPa": -16.2, "gap_slope_with_log_volume_eV": 1.09, "least_direct_gap_slope_with_log_volume_eV": -0.27, "hydrostatic_bulk_modulus_GPa": 67.0}, "ground_state": {"method": "r²SCAN", "program": "dft", "energy_above_hull_meV_per_atom": 48, "band_gap_eV": 0.41, "magnetic_order": "none"}, "notes_on_the_results": {"notes": ["With 2% less and more volume (steps of 0.02 in ln V), and the shape and atoms relaxed, the pressure changes by +1.41 and −1.27 GPa, which is a bulk modulus of 67.0 GPa. Each 1% of volume changes a by 0.35%, b by 0.41% and c by 0.15%, and the angles too.", "The r²SCAN gap changes by −24 meV when squeezed and by +19 meV when stretched, so dE/d ln V is 1.09 eV and dE/dP is −16.2 meV per GPa.", "The least direct gap changes by +4 meV when squeezed and by −6 meV when stretched, so its dE/d ln V is −0.27 eV and its dE/dP is 4.0 meV per GPa.", "A slope of under 1 eV in the volume is within the method's error, so even its sign is unsure.", "The remaining notes are on the crystal's structure and ground state.", "In r²SCAN, a gap as narrow as this crystal's is often half the real one, or less."]}, "run_times": {"this_property": ["r²SCAN relaxation in a fixed cell, 9 runs (10 atoms, 240 k-points): from 11 s (4 steps) to 29 s (6 steps) on 16 vCPUs, summing to 2.6 min.", "r²SCAN single point with band energies, 3 runs (10 atoms, 162 k-points, bands at 66 k-points): 16 to 20 s each on 4 vCPUs (AMD EPYC), summing to 55 s.", "Together these used 45 vCPU-minutes."]}}